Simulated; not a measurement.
{"formula": "BaNi2In3", "space_group": "Cmcm", "property": "optical response and colour of a metal", "method": {"name": "r²SCAN", "program": "dft", "known_error": "In our tests on 21 metals, its reflectance near 633 nm missed the measured one by 4 percentage points in the median, but by 19 to 28 in copper, TiN and AuAl₂, and in an earlier test by 38 in VN."}, "notes": ["The spectrum is that of independent particles, without local fields or spin–orbit coupling. The free electrons' damping isn't calculated, but taken as 0.1 eV. The transitions between bands are smeared by 0.1 eV, and their lifetimes, which would smooth peaks and dips, are left out.", "A reflectance is a flat surface's at normal incidence, and the colour is that of its mirror reflection in daylight. They and ε are means over polarisations. The film is free-standing and has that mean ε, and the sunlight is AM1.5G. The sphere is far smaller than the wavelength, and a value for a range is a mean over photon energy.", "The lowest plasmon is taken as the first energy at which ε₁ rises through zero with an ε₂ under 2, or under 5 if that zero is sharp. The strongest peak of energy loss can lie far higher. Over 8 eV ε₁ often grazes zero, so the plasmon can be many eV wide, and another zero could have counted. Its energy hasn't been tested against measurement."], "structure": {"cell": {"a": 11.435, "b": 8.33, "c": 5.544}, "sites": [["Ba", "4c", 0, 0.1487, 0.25], ["Ni", "8e", 0.3064, 0, 0], ["In", "4c", 0, 0.5658, 0.25], ["In", "8g", 0.2014, 0.7823, 0.25]], "relaxed_in": "r²SCAN", "starting_structure": "a calculated one from the Alexandria database"}, "values": {"unscreened_plasma_energy_of_free_electrons_eV": 2.98, "polarisation_of_plasmon_and_onset": "none, as they are those of the mean ε", "lowest_plasmon_eV": 11.3, "interband_onset_eV": null, "reflectance_percent": {"450 nm": 51, "550 nm": 48, "633 nm": 50, "650 nm": 50}, "permittivity_at_633_nm": {"ε1": 1.3, "ε2": 15}, "interband_ε2": {"0.5 eV": 77, "0.75 eV": 35, "1 eV": 25, "1.25 eV": 21, "1.5 eV": 18, "2 eV": 15, "3 eV": 11, "5 eV": 7.4}, "colour_CIELAB": {"L*": 75, "a*": 1, "b*": -1, "C*": 2}, "sunlight_absorbed_by_an_opaque_piece_percent": 45, "daylight_through_a_10_nm_film_percent": 29, "width_of_hyperbolic_range_eV": 0.0, "absorption_of_a_small_sphere_in_water_um2_per_um3": {"400 to 700 nm": 18, "700 to 1350 nm": 6.6}, "mean_interband_ε2_from_800_to_2500_nm": 31}, "ground_state": {"method": "r²SCAN", "program": "dft", "energy_above_hull_meV_per_atom": 72, "magnetic_order": "none"}, "notes_on_the_results": {"notes": ["The mean ε₁ first rises through zero at 1.62 eV, but with an ε₂ of 17 that is too damped to count as a plasmon. The lowest zero that is sharp, or has little loss, is the plasmon at 11.30 eV.", "The mean ε₂ of the transitions between bands is already over 1 at 0.3 eV, the lowest energy that is looked at, so no onset is given. A clear window, in which it stays under 1 just above the plasmon, is looked for only where the plasmon lies under 5 eV.", "At 633 nm, by axis, ε is −0.61 + 14i along a, −4.2 + 15i along b and 8.6 + 17i along c. Depending on the polarisation, it reflects 49% along a, 55% along b and 46% along c, a contrast of 9 points.", "The absorption of a small sphere of it in water has no strong, clear peak between 0.5 and 5 eV, but rises to 72 μm² per μm³ by 5 eV. The sphere's plasmon needs ε₁ near −3.5 and a small ε₂.", "From 1.02 eV to 2.63 eV, ε₁ is negative for one polarisation and positive for another, and that is the widest of several such stretches. But to count as hyperbolic it has to be larger in size than ε₂ in both, and no such range is 0.05 eV wide. Within that stretch it comes nearest at 1.37 eV, where ε is −3.9 + 25i along a, −7.2 + 19i along b and 5.1 + 14i along c."]}, "run_times": {"this_property": ["r²SCAN single point with independent-particle optics (12 atoms, 240 k-points, 120-point k-mesh for the optics, 192 bands, k·p interpolation between the k-points): 2.9 min on 4 vCPUs (Intel Xeon)."]}}